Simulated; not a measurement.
{"formula": "MgNi3Si6", "space_group": "R-3m", "property": "phonon-limited electrical resistivity", "method": {"name": "Harmonic phonons and their coupling to the electrons by linear response in r²SCAN, without spin–orbit coupling, and then the Boltzmann equation, whose result our own script scales to the converged plasma energy", "program": "dft", "known_error": "In our tests it gave 0.35 to 1.6 times the measured resistivities of 37 compounds, and typically 0.85 times."}, "notes": ["The mesh of phonons stands for a supercell 14 Å wide. The electrons' smearing of 0.4 eV, with which the phonons were calculated, can hide a weak charge-density wave. For the sums over the Fermi surface, the phonons and their coupling were interpolated onto a much denser mesh.", "The resistivity that is given without an axis is the inverse of the conductivity's mean over directions, the mean free path is a mean too, and the plasma energy a root mean square.", "The wire is a square one along the best of three directions at right angles, whose walls scatter every electron diffusely. Wires in other directions may differ: in our two tests on cubic metals, they gave up to 7% more in NiAl, and about twice as much in ReO₃.", "In our tests on 20 superconductors, λ in r²SCAN was typically 1.5 times the value inferred from experiment."], "caution": "Some of these results are doubtful; see the notes after them.", "values": {"resistivity_300K_microohm_cm": 9.5, "resistivity_by_axis_300K_microohm_cm": {"a": 8.2, "c": 13}, "resistivity_rise_300K_percent_per_K": 0.41, "resistivity_77K_microohm_cm": 0.84, "resistivity_of_8nm_wire_along_best_of_three_axes_300K_microohm_cm": 22, "current_weighted_mean_free_path_300K_nm": 18, "drude_lifetime_300K_fs": 18, "electronic_thermal_conductivity_by_wiedemann_franz_300K_W_per_m_K": 78, "plasma_energy_eV": 5.3, "plasma_energy_by_axis_eV": {"a": 5.6, "c": 4.6}, "root_mean_square_fermi_speed_1e6_m_per_s": 0.85, "states_of_both_spins_at_fermi_level_per_eV_per_atom": 0.21, "electron_phonon_coupling_lambda": 0.26, "transport_electron_phonon_coupling": 0.26, "phonon_energy_below_which_half_of_the_transport_coupling_lies_meV": 31, "phonon_energy_below_which_half_of_the_resistivity_at_77K_lies_meV": 18}, "structure": {"cell": {"a": 3.779, "c": 34.291}, "sites": [["Mg", "3a", 0, 0, 0], ["Ni", "3b", 0, 0, 0.5], ["Ni", "6c", 0, 0, 0.0776], ["Si", "6c", 0, 0, 0.1441], ["Si", "6c", 0, 0, 0.28], ["Si", "6c", 0, 0, 0.4311]], "relaxed_in": "r²SCAN", "starting_structure": "a guess, made by putting other elements into another crystal's structure, and relaxing or resizing it with learned potentials"}, "ground_state": {"method": "r²SCAN", "program": "dft", "energy_above_hull_meV_per_atom": 0, "magnetic_order": "none"}, "notes_on_the_results": {"notes": ["In μΩ cm, the resistivity is 1207 times the transport coupling, λ_tr, over the square of the plasma energy in eV, times 0.89 for how fully 300 K excites the phonons, and times 0.98 for the rest: the current favours the states that scatter least, and the bands change within kT of the Fermi level. The rise with temperature and the value at 77 K are by Ziman's formula, which at 77 K lay 10 to 80% above the full Boltzmann equation in our tests.", "The mean free path isn't scaled to the converged plasma energy, and its convergence with the mesh for the Fermi surface wasn't checked. With an eighth of the points on the mesh for the Fermi surface, the resistivity comes out 1% lower, and the wire's differs by 1%. The full mesh's density of states is within 3% of the converged one. The phonons' own mesh wasn't refined. At q = (0, 0, 1.5) and q = (0.5, 0, 0.5) in the reciprocal axes of the cell that is given, where a distortion would double the primitive cell, the phonons are merely interpolated, so an instability there could be missed."]}, "run_times": {"this_property": ["r²SCAN single point, 2 runs (10 atoms): 10 s (100 k-points) and 36 s (784 k-points) on 4 vCPUs (Intel Xeon).", "r²SCAN relaxation (10 atoms, 338 k-points, 3 steps): 8 s on 16 vCPUs (Intel Xeon).", "r²SCAN DFPT electron–phonon coupling with its ground state, Boltzmann resistivity and Eliashberg equations (10 atoms, 128 k-points, 16-point q-mesh, 3,456-point fine k- and q-mesh): 17 min on 60 vCPUs (Intel Xeon).", "Together these used 17 vCPU-hours."]}}